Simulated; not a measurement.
{"material": "amorphous Si₄₆Ge₂₉Al₁₃B₁₂ oxide", "family": "silicate glasses and oxynitrides", "design": {"base": "Si", "second": "B", "second_percent": 12, "third": "Ge", "third_percent": 29, "fourth": "Al", "fourth_percent": 13, "nitrogen": 0}, "nominal_atomic_percent": {"Al": 4.52, "B": 4.17, "Ge": 10.09, "O": 65.22, "Si": 16.0}, "method": "One cell of this glass, which learned potentials quenched from the melt and DFT then relaxed. One cell's values scatter about the glass's. Springs kept the hot anions from pairing. So fast a quench leaves more disorder than a real glass has, and the composition may really crystallise or unmix. VASP then calculated the cells in r²SCAN+rVV10 at one k-point, without spin. A learned potential proposes how the ions follow a strain or a field, and directions in which it slides are pinned. That can leave one cell's modulus a fifth too high. The moduli are Voigt's averages, an upper bound. Neighbours are counted within 1.32 times the cation's usual distance to its three nearest anions, and their means are over the cations. The mean bond length averages each kind of bond's median. The formation energy is from the elements' crystals and molecules, with no correction. The electrons' responses are plain r²SCAN's. The spectrum is of independent electrons on a finer mesh, with the empty bands raised by HSE06's shift. Tauc's line is fitted where α is 30,000 to 100,000 per cm, and no gap is given where it ends well below the cells' lowest transitions. The index is at 633 nm, from ε∞ in a finite field, with that spectrum's dispersion.", "check_against_measurements": {"summary": "Against measurements on dense films and bulk glasses of oxides and oxynitrides, this method's mean error, and its root-mean-square error in a change, were: density 1% low and 5% (45 cases); Young's modulus 18% low and 21% (29 cases); index 1% high and 3% (34 cases); dielectric constant κ 3% low and 37% (76 cases); Tauc gap 13% low and 23% (31 cases, and 1 with no value). Over amorphous materials of all sorts, they were 1% high and 2% for 50 bond lengths, and 1% high and 13% for 53 coordination numbers. No formation energy or thermal conductivity was compared.", "properties": {"density": {"bar": "met", "least_change_taken_as_resolved": "12%"}, "Young's modulus": {"bar": "missed, with an error in a change of 21% (23% among films), against a bar of 11% and 64% for predicting no change", "least_change_taken_as_resolved": "26%"}, "refractive index": {"bar": "missed, with an error in a change of 4.1% among films, against a bar of 3.5% and 19% for predicting no change", "least_change_taken_as_resolved": "7%"}, "dielectric constant κ": {"bar": "missed, with an error in a change of 37% (45% among films), against a bar of 15% and 90% for predicting no change", "least_change_taken_as_resolved": "57%"}, "Tauc gap": {"bar": "missed, with an error in a change of 23%, against a bar of 9% and 39% for predicting no change", "least_change_taken_as_resolved": "26%"}, "mean bond length": {"bar": "missed, with an error in a change of 2.7% among films, against a bar of 2% and 22% for predicting no change", "least_change_taken_as_resolved": "4%"}, "mean coordination number": {"bar": "missed, with an error in a change of 13% (15% among films), against a bar of 10% and 69% for predicting no change", "least_change_taken_as_resolved": "17%"}}}, "atoms_in_the_cell": {"Al": 5, "B": 5, "Ge": 10, "O": 67, "Si": 16}, "density_g_per_cm3": 2.718, "mean_coordination": 3.889, "mean_bond_length_angstrom": 1.648, "formation_energy_ev_per_atom": -2.564, "failures": ["It gave no elastic constants. They came out unstable, which this method's noise can cause."], "structure_from_the_learned_potential": {"cubic_cell_side_angstrom": 11.575, "positions_angstrom": {"Al": [[3.211, 4.24, 8.585], [0.828, 8.234, 5.316], [6.625, 0.409, 2.335], [2.902, 7.459, 8.802], [9.528, 8.454, 7.043]], "B": [[7.013, 6.721, 7.114], [10.25, 4.648, 0.935], [0.031, 9.924, 0.012], [4.8, 4.501, 1.546], [4.147, 9.992, 9.008]], "Ge": [[5.343, 6.868, 4.561], [9.477, 0.425, 3.37], [11.547, 2.889, 2.663], [7.529, 2.49, 8.897], [5.169, 2.866, 3.638], [2.537, 11.406, 11.146], [2.543, 1.131, 2.413], [8.838, 9.326, 0.533], [4.916, 2.748, 10.745], [2.776, 6.041, 6.097]], "O": [[1.224, 7.688, 8.62], [8.166, 7.387, 7.169], [3.966, 4.426, 10.208], [6.648, 6.678, 3.365], [1.009, 10.859, 0.272], [11.139, 3.097, 6.504], [10.882, 6.6, 10.029], [9.094, 1.193, 11.301], [10.356, 8.71, 8.52], [7.277, 9.041, 4.285], [2.283, 1.222, 10.122], [5.481, 10.215, 5.805], [0.268, 8.98, 10.663], [6.481, 0.815, 0.626], [0.337, 7.255, 3.91], [3.914, 8.808, 8.441], [0.945, 9.913, 5.293], [10.05, 2.026, 2.887], [3.356, 0.434, 1.019], [5.067, 1.078, 6.544], [8.601, 0.561, 4.887], [10.873, 10.971, 3.507], [11.135, 4.422, 1.933], [9.159, 7.126, 3.88], [7.335, 11.475, 7.163], [5.168, 3.408, 0.811], [1.514, 4.835, 6.088], [4.351, 3.294, 7.733], [8.097, 8.485, 1.874], [1.711, 3.487, 8.936], [0.647, 1.235, 8.044], [8.31, 11.399, 2.269], [3.613, 2.089, 3.374], [7.076, 1.012, 9.698], [3.248, 5.888, 7.844], [6.078, 6.888, 6.141], [4.219, 5.612, 0.997], [3.302, 6.941, 10.421], [8.431, 5.633, 10.055], [10.597, 5.175, 5.013], [5.019, 4.45, 2.877], [5.341, 3.377, 5.297], [11.441, 2.159, 10.377], [2.246, 7.655, 6.088], [9.194, 2.846, 9.231], [10.456, 9.99, 0.766], [6.95, 2.761, 7.3], [3.97, 5.799, 4.85], [9.784, 3.651, 0.135], [8.876, 8.011, 10.971], [6.656, 5.797, 8.102], [5.636, 10.799, 3.154], [4.721, 8.445, 4.111], [5.874, 6.161, 10.61], [1.216, 2.086, 1.738], [3.544, 10.32, 10.237], [9.81, 5.919, 0.74], [9.298, 9.977, 6.28], [0.744, 3.346, 4.143], [9.785, 0.875, 7.162], [6.627, 3.763, 9.847], [7.874, 10.428, 11.162], [10.739, 7.645, 5.985], [6.502, 1.908, 3.203], [0.277, 0.843, 5.458], [1.884, 11.532, 3.5], [5.034, 10.863, 8.412]], "Si": [[1.128, 2.062, 9.354], [10.547, 6.744, 4.586], [9.894, 2.44, 10.659], [7.816, 7.843, 3.329], [5.733, 11.252, 6.998], [11.468, 8.004, 9.41], [4.306, 5.871, 10.974], [7.631, 0.454, 11.153], [5.397, 2.644, 6.727], [0.612, 11.194, 4.446], [8.752, 11.459, 6.36], [5.76, 9.698, 4.297], [6.911, 5.407, 9.634], [9.496, 6.547, 10.845], [0.202, 4.137, 5.443], [11.235, 1.498, 6.795]]}}, "structure_relaxed_by_dft": {"cubic_cell_side_angstrom": 11.419, "positions_angstrom": {"Al": [[3.245, 4.237, 8.623], [0.829, 8.167, 5.065], [6.713, 0.333, 3.308], [2.933, 7.031, 8.756], [9.382, 8.22, 6.851]], "B": [[6.992, 6.325, 6.66], [9.808, 4.698, 0.937], [11.35, 10.009, 11.382], [5.569, 4.839, 1.782], [4.152, 9.562, 9.303]], "Ge": [[5.189, 6.414, 4.174], [9.37, 0.485, 3.071], [11.269, 3.051, 2.572], [7.999, 2.055, 8.16], [4.932, 2.997, 3.786], [2.473, 11.209, 11.083], [2.415, 1.45, 2.28], [8.529, 9.369, 0.507], [6.1, 3.085, 11.13], [2.607, 5.943, 5.907]], "O": [[1.3, 7.434, 8.841], [7.974, 7.231, 6.739], [4.465, 3.65, 10.804], [6.457, 6.768, 2.899], [0.952, 10.788, 0.47], [10.698, 3.122, 6.346], [10.773, 6.837, 10.472], [9.048, 1.226, 11.014], [10.177, 8.231, 8.355], [7.013, 8.79, 4.473], [2.225, 0.868, 9.733], [4.969, 9.757, 6.051], [0.171, 9.339, 10.235], [6.381, 1.431, 0.07], [0.35, 7.16, 3.671], [4.083, 8.281, 8.891], [1.025, 9.842, 4.97], [9.79, 2.155, 2.883], [3.275, 0.614, 1.007], [4.814, 0.946, 6.809], [8.214, 0.289, 4.574], [10.754, 10.896, 3.235], [10.693, 4.575, 1.96], [8.978, 7.122, 3.667], [7.004, 11.053, 6.864], [6.493, 4.048, 1.138], [1.257, 4.843, 6.07], [4.565, 3.276, 8.091], [7.91, 8.854, 2.027], [1.818, 3.324, 8.795], [0.333, 1.257, 7.938], [7.993, 0.134, 2.094], [3.478, 2.694, 2.888], [7.309, 0.815, 9.149], [3.264, 5.704, 7.557], [6.147, 6.123, 5.603], [4.637, 5.614, 1.101], [3.272, 5.655, 9.969], [8.5, 5.756, 9.625], [10.293, 5.151, 4.794], [5.402, 4.635, 3.157], [4.748, 3.206, 5.49], [0.024, 2.165, 10.353], [2.126, 7.576, 6.024], [9.39, 2.81, 8.892], [10.155, 10.002, 0.658], [6.904, 2.607, 6.952], [3.635, 5.582, 4.562], [9.602, 3.697, 0.024], [8.394, 8.014, 10.858], [6.733, 5.429, 7.716], [5.448, 10.647, 3.621], [4.509, 8.074, 4.13], [5.881, 5.851, 10.211], [1.03, 2.273, 1.557], [3.478, 9.931, 10.471], [9.132, 5.871, 0.795], [9.289, 9.869, 6.264], [0.654, 3.325, 4.081], [9.184, 1.041, 6.959], [7.011, 3.587, 9.673], [7.46, 10.459, 11.086], [10.602, 7.609, 5.718], [6.222, 1.963, 3.386], [11.251, 0.741, 5.395], [1.824, 0.494, 3.609], [4.927, 10.488, 8.617]], "Si": [[1.143, 1.94, 9.196], [10.369, 6.706, 4.332], [9.886, 2.491, 10.437], [7.609, 7.86, 3.256], [5.394, 10.883, 7.122], [11.331, 7.954, 9.404], [4.529, 5.309, 10.926], [7.578, 0.588, 10.748], [5.24, 2.514, 6.872], [0.561, 11.18, 4.304], [8.409, 11.146, 6.127], [5.442, 9.329, 4.551], [7.044, 5.219, 9.257], [9.207, 6.635, 10.778], [0.022, 4.148, 5.328], [10.81, 1.56, 6.688]]}}, "run_times": ["melt and quench on the learned potential PET-MAD-S 1.6 (with VASP's single points, to correct its pressure), 6 runs (98 to 103 atoms): 5,359 to 7,446 s each on 4 vCPUs (AMD EPYC).", "r²SCAN+rVV10 relaxation in VASP, 6 runs (98 to 103 atoms): 645 to 4,842 s each on 16 vCPUs (AMD EPYC, Intel Xeon).", "r²SCAN response to a field in VASP, 4 runs (98 to 103 atoms): 2,000 to 2,400 s each on 16 vCPUs (AMD EPYC).", "r²SCAN+rVV10 force constants in VASP, 4 runs (98 to 103 atoms): 884 to 1,801 s each on 16 vCPUs (AMD EPYC, Intel Xeon).", "r²SCAN+rVV10 elastic constants in VASP, 5 runs (98 to 103 atoms): 1,724 to 3,140 s each on 16 vCPUs (AMD EPYC).", "HSE06 levels in VASP, 4 runs (98 to 103 atoms): 164 to 216 s each on 16 vCPUs (AMD EPYC, Intel Xeon).", "r²SCAN optical spectrum in VASP, 4 runs (98 to 103 atoms): 489 to 977 s each on 16 vCPUs (AMD EPYC).", "r²SCAN response to a field in VASP (again, by damped steps, as the Born charges had missed their sum rule), 2 runs (98 to 103 atoms): 3,155 to 5,095 s each on 16 vCPUs (AMD EPYC).", "r²SCAN+rVV10 elastic constants in VASP, with no result: 1,540 s on 16 vCPUs (AMD EPYC)."]}